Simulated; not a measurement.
{"formula": "PdPt9Zn2", "space_group": "P4/mmm", "property": "plasma frequency and Fermi velocity", "method": {"name": "r²SCAN", "program": "The DFT code and BoltzTraP2 26.3.1", "known_error": "In our tests on 28 metals, its plasma frequencies missed the measured ones by 13% in the median and were mostly too high, most of all in the magnets Fe and FeSn, at 1.7 and 2.6 times the measured."}, "notes": ["BoltzTraP2 interpolated the bands from 5000 irreducible k-points. The sums over the Fermi surface are at 300 K, without spin–orbit coupling. The plasma frequency is Drude's, unscreened. All electrons are taken to have one mean free path λ, which isn't calculated. Correlations that make electrons heavier are left out."], "values": {"plasma_frequency_eV": 4.59, "rms_fermi_velocity_1e5_m_per_s": 3.83, "resistivity_times_mean_free_path_1e-16_ohm_m2": 9.82, "lowest_plasma_frequency_eV": 4.25, "highest_plasma_frequency_eV": 4.75, "resistivity_times_mean_free_path_along_best_axis_1e-16_ohm_m2": 9.24, "resistivity_times_mean_free_path_along_worst_axis_1e-16_ohm_m2": 11.2}, "structure": {"cell": {"a": 3.915, "c": 11.659}, "sites": [["Pd", "1a", 0, 0, 0], ["Pt", "1c", 0.5, 0.5, 0], ["Pt", "2e", 0, 0.5, 0.5], ["Pt", "2h", 0.5, 0.5, 0.3351], ["Pt", "4i", 0, 0.5, 0.1705], ["Zn", "2g", 0, 0, 0.3343]], "relaxed_in": "r²SCAN", "starting_structure": "a calculated one from the Alexandria database"}, "ground_state": {"method": "r²SCAN", "program": "dft", "energy_above_hull_meV_per_atom": 0, "magnetic_order": "none"}, "notes_on_the_results": {"notes": ["The plasma frequency is 4.75 eV in the ab plane and 4.25 along c, with a root mean square of 4.59. On their own k-mesh, these sums have 0.82 states per eV and atom at the Fermi level.", "The resistivity times λ is 9.24 × 10⁻¹⁶ Ω m² in the ab plane and 11.2 along c, with a harmonic mean of 9.82."]}, "run_times": {"this_property": ["r²SCAN single point with band energies (12 atoms, 256 k-points, bands at 56 k-points): 25 s on 4 vCPUs (AMD EPYC).", "r²SCAN single point with band energies, 17 runs (12 atoms, 256 k-points): from 14 s (bands at 126 k-points) to 31 s (bands at 320 k-points) on 16 vCPUs (AMD EPYC), summing to 7.0 min.", "BoltzTraP2, band interpolation and Boltzmann transport, 5 runs (12 atoms, 12 bands): from 4 s (56 irreducible k-points) to 25 s (1,800 irreducible k-points) on 4 vCPUs (AMD EPYC), summing to 48 s.", "BoltzTraP2, band interpolation and Boltzmann transport (12 atoms, 12 bands, 5,000 irreducible k-points): 2.8 min on 32 vCPUs (AMD EPYC).", "Together these used 3.4 vCPU-hours."]}}